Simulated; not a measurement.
{"formula": "Zr4CoRh", "space_group": "I422", "property": "relaxed structure and formation energy", "method": {"name": "r²SCAN", "program": "dft", "known_error": "On magnetic metals in our tests, it missed measured formation enthalpies by 0.08 eV per atom and volumes by 2% on average. Its competing phases and elements may have used any of our builds. Put on one zero, their energies agreed within 0.13 meV per atom in nine of ten, but about one magnetic run in fifty ended in another state."}, "notes": ["A learned potential took the relaxation's first steps, and DFT finished it. No distortion of lower symmetry was looked for, except any that an order of spins or orbitals brings, so the crystal may be unstable against one.", "The hull is built from a list of measured and predicted phases of these elements, in the same method. Most of those were relaxed by a learned potential and then loosely by DFT, which in a few left the potential's cell as it was.", "In our tests the cohesive energies of 22 transition metals missed by 0.4 eV per atom on average, and a compound carries its elements' errors in proportion.", "The states at the Fermi level are averaged over about 0.1 eV.", "The formation energy is relative to ω-Zr (lower in r²SCAN than its usual form), ferromagnetic fcc Co (lower in r²SCAN than its usual form) and fcc Rh.", "Our list of phases has no other structure of this formula, so none was compared.", "r²SCAN puts the magnetic metals Cr, Fe and Co too low in energy beside many of their compounds, so one that has been made can seem unstable, most of all where that element is among its competing phases. In our tests, the formation energies of CoSb, Co₂P, Zr₂Co, HfCo₂, FeGe, FeSi and Cr₃Si lay about 0.1 to 0.2 eV per atom above measured ones, but those of Pt's alloys with Cr or Fe (CrPt₃, FePt, FePt₃ and Fe₃Pt) lay about as far below.", "r²SCAN can give a metal moments that are too large, or that the real one lacks, and can choose the wrong order."], "values": {"formation_energy_eV_per_atom": -0.37, "energy_above_hull_meV_per_atom": 31, "cohesive_energy_eV_per_atom": 5.86, "band_gap_eV": 0.0, "states_at_fermi_level_per_eV_per_atom": 0.9, "unenhanced_sommerfeld_coefficient_mJ_per_K2_per_mol_of_atoms": 2.11, "density_g_per_cm3": 7.56, "volume_Å3_per_atom": 19.27, "magnetic_order": "antiferromagnetic", "kind_of_order_is_decided_in_this_method": true, "net_moment_μB_per_formula_unit": 0.0, "dimensions_of_bonding": 3, "is_polar": false, "nearest_neighbours_Å": {"Zr–Co": 2.76, "Zr–Rh": 2.76}, "neighbours": {"Zr": "2 Rh at 2.76 Å, 2 Co at 2.76 Å and 11 Zr at 3.11 to 3.56 Å", "Co": "8 Zr at 2.76 Å and 2 Rh at 2.81 Å", "Rh": "8 Zr at 2.76 Å and 2 Co at 2.81 Å"}, "lowest_mixture_of_other_formulas": [{"formula": "Zr7Rh3", "space_group": "P6_3mc", "share_of_atoms": 0.556, "formation_energy_eV_per_atom": -0.532, "structure_is_from": "Alexandria"}, {"formula": "ZrCo", "space_group": "Pm-3m", "share_of_atoms": 0.333, "formation_energy_eV_per_atom": -0.318, "structure_is_from": "the Materials Project"}, {"formula": "Zr", "share_of_atoms": 0.111}], "energy_above_that_mixture_meV_per_atom": 31}, "structure": {"cell": {"a": 6.42, "c": 5.612}, "sites": [["Zr", "8j", 0.1711, 0.6711, 0.25], ["Co", "2a", 0, 0, 0], ["Rh", "2b", 0, 0, 0.5]], "relaxed_in": "r²SCAN", "before_relaxation": {"source": "a calculated one from the Alexandria database", "space_group": "I422", "cell": {"a": 6.457, "c": 5.556}, "sites": [["Zr", "8j", 0.1674, 0.6674, 0.25], ["Co", "2a", 0, 0, 0], ["Rh", "2b", 0, 0, 0.5]]}}, "run_times": {"relaxation_and_ground_state": ["The learned potential PET-OMat, first guess at the structure, which DFT may not use (6 atoms): 8 s on 4 vCPUs (AMD EPYC).", "r²SCAN single point, 7 runs: from 8 s (6 atoms, 256 k-points, light settings) to 48 s (6 atoms, 768 k-points, spin-polarised) on 4 vCPUs (Intel Xeon), summing to 3.5 min.", "r²SCAN single point, 5 runs (spin-polarised): from 15 s (24 atoms, 64 k-points, light settings) to 67 s (12 atoms, 384 k-points) on 16 vCPUs, summing to 3.4 min.", "r²SCAN relaxation, 2 runs (spin-polarised): 16 s (6 atoms, 7×7×7 k-mesh, 6 steps) and 56 s (12 atoms, 180 k-points, 5 steps) on 16 vCPUs (Intel Xeon).", "r²SCAN single point with band energies (24 atoms, 192 k-points, bands at 61 k-points, spin-polarised): 2.0 min on 16 vCPUs (Intel Xeon).", "Together these used 2.0 vCPU-hours."]}}